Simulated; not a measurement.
{"material": "amorphous Ca₀.₉Zn₀.₁O₁ on Si", "family": "amorphous insulators on silicon, germanium and other cubic channels", "design": {"channel": "Si", "host": "Ca", "guest": "Zn", "share": 0.1, "nitrogen": 0}, "what": "one cell of amorphous Ca₀.₉Zn₀.₁O₁", "formula": "Ca51Zn6O57", "method": "Quenched from the melt with the learned potential PET-MAD, which also gave the vibrations, and relaxed with its cell in r²SCAN (our DFT code). The gap with vibrations is from one snapshot, so its difference from the gap at rest is noisy. A gap is at Γ. It passes over one filled level for every 20 anions, and up to as many empty ones that are spread over fewer than ten atoms. Our DFT code is version 0.2.0, and VASP is version 6.6.1, in our patched build r10. PET-MAD gives forces in two ways, as the gradient of its energy and by a quicker direct prediction, which needn't agree with it. This cell was quenched with the gradient, and the glasses in the method's own check against measurements with the direct forces. The optical permittivity is from r²SCAN in VASP.", "check_against_measurements": {"summary": "This method failed its check, against internal photoemission from one group on 12 channels and photoemission from seven groups on silicon. Between channels, a change in the insulator's conduction edge over the channel's valence edge was 0.68 eV off (root mean square), where 0.5 was allowed and predicting no change gives 0.70. A change of insulator was 0.69 eV off for electrons, against 0.64, and 0.87 for holes, against 0.92. Without silica, both were about twice as far off as predicting no change. Against internal photoemission, the conduction edges of insulators other than silica lay 0.5 eV too low on silicon, on average, and 0.5 eV too high on germanium. Barriers for holes were 0.7 eV too high on average, and Al₂O₃'s and HfO₂'s on silicon 0.9 to 2.3 eV too high. Nine of the alloy channels weren't compared, SiGe among them. The channel's gap, which the barrier for electrons subtracts, is unchecked, as are the density, the permittivity and the bonds.", "properties": {}}, "caveats": ["By our own rule, a cell is partly crystallised if its cations' strongest Bragg peak is over half a perfect crystal's. Glassy ones have 0.15 to 0.4 of it, and some lie between.", "The hybrid's gaps of these glasses can miss those of real films by about 2 eV either way. Silica's is 9.9 eV against a measured 8.9 (Afanas'ev and Stesmans, 2000)."], "quench_ps": 14.1, "partly_crystallised": false, "density_g_cm3": 3.199, "optical_permittivity_zz": 3.463, "gap_ev": {"r2scan": 3.086, "hse06": 4.041, "dielectric_dependent_pbe0": 5.108, "dielectric_dependent_pbe0_with_vibrations": 4.759}, "cations": {"Ca": {"anions_around": 5.333, "median_bond_angstrom": 2.359}, "Zn": {"anions_around": 3.5, "median_bond_angstrom": 1.954}}, "largest_force_left_ev_angstrom": 0.036, "structure_from_learned_potential": {"lattice_angstrom": [[12.029, 0.0, 0.0], [0.0, 12.029, 0.0], [0.0, 0.0, 12.029]], "sites_fractional": [["Ca", 0.5544, 0.9189, 0.2999], ["Ca", 0.9825, 0.1269, 0.0186], ["Ca", 0.3457, 0.7395, 0.9666], ["Ca", 0.4816, 0.3795, 0.3508], ["Ca", 0.4746, 0.9971, 0.9025], ["O", 0.4452, 0.6929, 0.65], ["O", 0.2756, 0.6209, 0.0884], ["O", 0.9994, 0.6497, 0.6209], ["Ca", 0.3411, 0.5486, 0.774], ["Ca", 0.1076, 0.8507, 0.9017], ["O", 0.824, 0.1519, 0.8009], ["O", 0.179, 0.086, 0.3874], ["Ca", 0.6081, 0.6296, 0.3542], ["O", 0.9714, 0.6897, 0.8714], ["O", 0.6055, 0.2525, 0.2666], ["O", 0.81, 0.8921, 0.6774], ["O", 0.4462, 0.8355, 0.0919], ["O", 0.6633, 0.7591, 0.2351], ["O", 0.1787, 0.3304, 0.4245], ["Ca", 0.9056, 0.4078, 0.0934], ["O", 0.8025, 0.2364, 0.0686], ["Ca", 0.1466, 0.0058, 0.5638], ["Ca", 0.6805, 0.0377, 0.7435], ["Ca", 0.6226, 0.8444, 0.069], ["Ca", 0.1531, 0.2297, 0.251], ["Ca", 0.6028, 0.5031, 0.8549], ["Ca", 0.7371, 0.0654, 0.9883], ["O", 0.5307, 0.3854, 0.9934], ["Zn", 0.2753, 0.1985, 0.4589], ["Ca", 0.3213, 0.6611, 0.4949], ["O", 0.947, 0.8238, 0.3631], ["Ca", 0.2958, 0.833, 0.7127], ["Ca", 0.8128, 0.7061, 0.6263], ["O", 0.7315, 0.397, 0.7395], ["O", 0.1285, 0.9362, 0.7358], ["O", 0.9216, 0.9632, 0.9241], ["O", 0.4907, 0.0002, 0.4612], ["Ca", 0.3918, 0.7095, 0.222], ["O", 0.7525, 0.4798, 0.9877], ["Ca", 0.8172, 0.8126, 0.8584], ["O", 0.8083, 0.2419, 0.4442], ["Ca", 0.146, 0.5062, 0.9946], ["O", 0.6317, 0.1688, 0.6197], ["Ca", 0.5922, 0.3529, 0.6169], ["Ca", 0.9624, 0.0369, 0.7554], ["O", 0.48, 0.6368, 0.8954], ["O", 0.4561, 0.762, 0.3872], ["O", 0.6503, 0.0116, 0.145], ["O", 0.0133, 0.5737, 0.14], ["Ca", 0.1522, 0.7094, 0.1927], ["Ca", 0.3883, 0.4702, 0.0808], ["O", 0.5985, 0.1446, 0.8865], ["Zn", 0.919, 0.8951, 0.0647], ["O", 0.2476, 0.395, 0.8761], ["O", 0.4174, 0.0485, 0.2349], ["O", 0.4771, 0.9372, 0.716], ["Ca", 0.7358, 0.2858, 0.8907], ["Ca", 0.6524, 0.3703, 0.1276], ["O", 0.563, 0.4839, 0.4808], ["Zn", 0.0825, 0.6663, 0.7475], ["O", 0.9909, 0.4195, 0.9271], ["O", 0.2666, 0.1504, 0.6292], ["Zn", 0.555, 0.6037, 0.5806], ["O", 0.3537, 0.1357, 0.9436], ["O", 0.9748, 0.0748, 0.5671], ["Ca", 0.6332, 0.1472, 0.4365], ["Ca", 0.2187, 0.2439, 0.0003], ["O", 0.2398, 0.8649, 0.2353], ["Ca", 0.5662, 0.7623, 0.7896], ["Ca", 0.2359, 0.0723, 0.809], ["Ca", 0.8462, 0.4059, 0.3703], ["O", 0.7284, 0.0011, 0.3775], ["O", 0.9075, 0.017, 0.1694], ["O", 0.9711, 0.3005, 0.2633], ["Ca", 0.8946, 0.6468, 0.2746], ["O", 0.6519, 0.9033, 0.8971], ["O", 0.2198, 0.3739, 0.1407], ["Ca", 0.0812, 0.9656, 0.2413], ["Ca", 0.8153, 0.1642, 0.2504], ["Ca", 0.0759, 0.3275, 0.7927], ["Ca", 0.8246, 0.2526, 0.6396], ["O", 0.2941, 0.9088, 0.9044], ["O", 0.9734, 0.54, 0.396], ["O", 0.1992, 0.6281, 0.3571], ["Ca", 0.4573, 0.2724, 0.8754], ["O", 0.723, 0.6584, 0.7847], ["O", 0.1429, 0.1018, 0.1175], ["O", 0.4625, 0.402, 0.7318], ["O", 0.0554, 0.8171, 0.0826], ["O", 0.9941, 0.3404, 0.6227], ["O", 0.2478, 0.5224, 0.6121], ["Ca", 0.7987, 0.8892, 0.2569], ["Ca", 0.3148, 0.3515, 0.6178], ["Ca", 0.0768, 0.4864, 0.5467], ["Ca", 0.6913, 0.6134, 0.1036], ["O", 0.7673, 0.5091, 0.235], ["Zn", 0.5432, 0.1263, 0.195], ["O", 0.5037, 0.5265, 0.219], ["O", 0.2338, 0.8353, 0.5273], ["O", 0.8179, 0.7606, 0.0656], ["O", 0.4257, 0.2621, 0.4877], ["O", 0.6647, 0.7072, 0.5221], ["Ca", 0.3091, 0.9836, 0.0989], ["Ca", 0.452, 0.0995, 0.6071], ["O", 0.214, 0.6908, 0.8247], ["Ca", 0.0774, 0.7315, 0.4643], ["Ca", 0.5301, 0.8419, 0.545], ["Ca", 0.8546, 0.9546, 0.5048], ["Ca", 0.8582, 0.5231, 0.8349], ["Ca", 0.0127, 0.228, 0.4705], ["Ca", 0.123, 0.4698, 0.2892], ["Ca", 0.3226, 0.9456, 0.3782], ["Zn", 0.9619, 0.6801, 0.0305], ["O", 0.0909, 0.1641, 0.872]]}, "structure_after_r2scan": {"lattice_angstrom": [[11.968, -0.051, -0.109], [-0.051, 11.902, -0.043], [-0.109, -0.043, 12.204]], "sites_fractional": [["Ca", 0.5565, 0.9189, 0.3005], ["Ca", 0.983, 0.1287, 0.0166], ["Ca", 0.3462, 0.7398, 0.9673], ["Ca", 0.4823, 0.3766, 0.3475], ["Ca", 0.4752, 0.9987, 0.9013], ["O", 0.4476, 0.694, 0.6471], ["O", 0.2761, 0.6229, 0.0892], ["O", 0.9971, 0.6496, 0.622], ["Ca", 0.3389, 0.5467, 0.7757], ["Ca", 0.1087, 0.8519, 0.9019], ["O", 0.8252, 0.1529, 0.8028], ["O", 0.1757, 0.0815, 0.3874], ["Ca", 0.6072, 0.6302, 0.354], ["O", 0.9709, 0.6881, 0.8719], ["O", 0.6116, 0.2534, 0.2663], ["O", 0.8058, 0.8927, 0.6796], ["O", 0.4482, 0.8373, 0.093], ["O", 0.6637, 0.7582, 0.2341], ["O", 0.1772, 0.3297, 0.4287], ["Ca", 0.9031, 0.4093, 0.0933], ["O", 0.8003, 0.2377, 0.0674], ["Ca", 0.1456, 0.0031, 0.5649], ["Ca", 0.6787, 0.0394, 0.7442], ["Ca", 0.6244, 0.8454, 0.0689], ["Ca", 0.1496, 0.229, 0.2527], ["Ca", 0.6013, 0.5051, 0.8539], ["Ca", 0.7357, 0.0673, 0.9872], ["O", 0.5282, 0.3902, 0.9924], ["Zn", 0.2747, 0.194, 0.4568], ["Ca", 0.3226, 0.6608, 0.4932], ["O", 0.9502, 0.8238, 0.3597], ["Ca", 0.2954, 0.8306, 0.7125], ["Ca", 0.8119, 0.7048, 0.6292], ["O", 0.7315, 0.398, 0.739], ["O", 0.1283, 0.9343, 0.7354], ["O", 0.9243, 0.9632, 0.9237], ["O", 0.4936, 0.9994, 0.4608], ["Ca", 0.3941, 0.7105, 0.2199], ["O", 0.7517, 0.481, 0.9852], ["Ca", 0.8163, 0.8129, 0.8587], ["O", 0.8114, 0.2435, 0.4486], ["Ca", 0.1442, 0.5062, 0.0004], ["O", 0.634, 0.1688, 0.6177], ["Ca", 0.5901, 0.3534, 0.6165], ["Ca", 0.9627, 0.0371, 0.7563], ["O", 0.4803, 0.6412, 0.8931], ["O", 0.4569, 0.762, 0.3862], ["O", 0.6533, 0.0146, 0.1449], ["O", 0.0123, 0.574, 0.1407], ["Ca", 0.1527, 0.7089, 0.1939], ["Ca", 0.3844, 0.4684, 0.0813], ["O", 0.5979, 0.1491, 0.8843], ["Zn", 0.919, 0.8953, 0.0633], ["O", 0.2519, 0.3983, 0.8881], ["O", 0.4191, 0.0505, 0.2377], ["O", 0.4779, 0.9404, 0.7156], ["Ca", 0.7373, 0.288, 0.8895], ["Ca", 0.651, 0.3688, 0.1246], ["O", 0.5599, 0.4839, 0.4801], ["Zn", 0.0804, 0.6657, 0.7487], ["O", 0.9899, 0.4157, 0.9293], ["O", 0.2675, 0.1494, 0.6273], ["Zn", 0.5588, 0.6047, 0.5806], ["O", 0.3549, 0.1368, 0.947], ["O", 0.973, 0.0719, 0.5707], ["Ca", 0.6368, 0.1474, 0.4365], ["Ca", 0.2204, 0.2422, 0.0056], ["O", 0.2436, 0.8651, 0.2337], ["Ca", 0.5653, 0.7653, 0.7883], ["Ca", 0.238, 0.0728, 0.8083], ["Ca", 0.8438, 0.4035, 0.366], ["O", 0.7298, 0.9994, 0.3759], ["O", 0.9086, 0.0182, 0.1668], ["O", 0.9693, 0.3013, 0.2621], ["Ca", 0.8939, 0.6459, 0.2733], ["O", 0.6523, 0.905, 0.8988], ["O", 0.2183, 0.3737, 0.1462], ["Ca", 0.0829, 0.9645, 0.24], ["Ca", 0.8126, 0.1633, 0.2447], ["Ca", 0.0802, 0.3281, 0.7977], ["Ca", 0.8255, 0.2535, 0.6422], ["O", 0.2961, 0.9095, 0.9031], ["O", 0.9714, 0.5395, 0.3977], ["O", 0.1978, 0.6285, 0.3569], ["Ca", 0.4528, 0.276, 0.8745], ["O", 0.7202, 0.6579, 0.7819], ["O", 0.144, 0.1022, 0.1186], ["O", 0.4588, 0.4011, 0.7289], ["O", 0.0573, 0.8173, 0.081], ["O", 0.9989, 0.3371, 0.6292], ["O", 0.2445, 0.5255, 0.6132], ["Ca", 0.8017, 0.8902, 0.2555], ["Ca", 0.3129, 0.3534, 0.6059], ["Ca", 0.0723, 0.4848, 0.5499], ["Ca", 0.6872, 0.6118, 0.1034], ["O", 0.7675, 0.5056, 0.2294], ["Zn", 0.5441, 0.1269, 0.193], ["O", 0.5027, 0.5249, 0.2192], ["O", 0.235, 0.834, 0.5272], ["O", 0.816, 0.7602, 0.0628], ["O", 0.4257, 0.2605, 0.4835], ["O", 0.6675, 0.7085, 0.5185], ["Ca", 0.3115, 0.9844, 0.1], ["Ca", 0.4534, 0.0998, 0.6043], ["O", 0.2137, 0.6907, 0.8257], ["Ca", 0.0758, 0.7275, 0.4641], ["Ca", 0.532, 0.8423, 0.545], ["Ca", 0.8519, 0.9506, 0.5066], ["Ca", 0.8575, 0.5225, 0.8366], ["Ca", 0.0107, 0.2249, 0.475], ["Ca", 0.1205, 0.4678, 0.2933], ["Ca", 0.3234, 0.9429, 0.379], ["Zn", 0.9615, 0.681, 0.0301], ["O", 0.0942, 0.1628, 0.8741]]}, "run_times": ["r²SCAN and HSE06 on the channel's crystal in our DFT code (8 atoms): 26 s on 16 vCPUs (Intel Xeon).", "melt and quench of the insulator on the channel with PET-MAD, 10 runs (230 atoms): 686 to 2,112 s each on 16 vCPUs (AMD EPYC, Intel Xeon).", "r²SCAN relaxation of the stack in our DFT code, 10 runs (230 atoms): 147 to 583 s each on 16 vCPUs (AMD EPYC, Intel Xeon).", "melt, quench and vibrations of the glass with PET-MAD, on its energy's gradient, 6 runs (114 atoms): 3,669 to 3,876 s each on 4 vCPUs (AMD EPYC).", "r²SCAN relaxation of the glass in our DFT code, 6 runs (114 atoms): 105 to 1,003 s each on 16 vCPUs (AMD EPYC).", "levels of the glass in our DFT code, once with HSE06 and twice with dielectric-dependent PBE0, 6 runs (114 atoms): 354 to 855 s each on 16 vCPUs (AMD EPYC, Intel Xeon)."]}